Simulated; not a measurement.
{"formula": "Sc3MgZn", "space_group": "Cmcm", "property": "plasma frequency and Fermi velocity", "method": {"name": "r²SCAN", "program": "The DFT code and BoltzTraP2 26.3.1", "known_error": "In our tests on 28 metals, its plasma frequencies missed the measured ones by 13% in the median and were mostly too high, most of all in the magnets Fe and FeSn, at 1.7 and 2.6 times the measured."}, "notes": ["BoltzTraP2 interpolated the bands from 1120 irreducible k-points. The sums over the Fermi surface are at 300 K, without spin–orbit coupling. The plasma frequency is Drude's, unscreened. All electrons are taken to have one mean free path λ, which isn't calculated. Correlations that make electrons heavier are left out.", "These are the figures of the magnetic order that is given, and can change much with that order.", "The remaining notes are on the crystal's structure and ground state.", "r²SCAN can give a metal moments that are too large, or that the real one lacks, and can choose the wrong order."], "structure": {"cell": {"a": 4.828, "b": 18.517, "c": 4.823}, "sites": [["Sc", "4c", 0, 0.0576, 0.25], ["Sc", "4c", 0, 0.2501, 0.25], ["Sc", "4c", 0, 0.4412, 0.25], ["Mg", "4c", 0, 0.8465, 0.25], ["Zn", "4c", 0, 0.6564, 0.25]], "relaxed_in": "r²SCAN", "starting_structure": "a calculated one from the Alexandria database"}, "values": {"plasma_frequency_eV": 2.21, "rms_fermi_velocity_1e5_m_per_s": 2.17, "resistivity_times_mean_free_path_1e-16_ohm_m2": 26.0, "lowest_plasma_frequency_eV": 1.78, "highest_plasma_frequency_eV": 2.43, "resistivity_times_mean_free_path_along_best_axis_1e-16_ohm_m2": 21.3, "resistivity_times_mean_free_path_along_worst_axis_1e-16_ohm_m2": 40.4, "spin_polarisation_of_current_percent": -2}, "ground_state": {"method": "r²SCAN", "program": "dft", "energy_above_hull_meV_per_atom": 57, "magnetic_order": "ferromagnetic"}, "notes_on_the_results": {"notes": ["The plasma frequency is 2.43 eV along c, 2.35 along a and 1.78 along b, with a root mean square of 2.21.", "The resistivity times λ is 21.3 × 10⁻¹⁶ Ω m² along c, 23.0 along a and 40.4 along b, with a harmonic mean of 26.0.", "The mean plasma frequency is 1.54 eV for the majority spin and 1.58 eV for the minority spin, which add in squares. In these sums the two spins have 0.25 and 0.60 states per eV and atom, with root-mean-square velocities of 2.80 and 1.85 × 10⁵ m/s. With one relaxation time, the current's spin polarisation is 2%, in favour of the minority spin."]}, "run_times": {"this_property": ["r²SCAN single point with band energies, 8 runs (10 atoms, 480 k-points, spin-polarised): from 28 s (bands at 79 k-points) to 51 s (bands at 320 k-points) on 16 vCPUs (AMD EPYC), summing to 5.3 min.", "BoltzTraP2, band interpolation and Boltzmann transport, 4 runs (10 atoms): from 5 s (17 bands, 79 irreducible k-points) to 18 s (18 bands, 1,120 irreducible k-points) on 4 vCPUs (AMD EPYC), summing to 36 s.", "Together these used 87 vCPU-minutes."]}}